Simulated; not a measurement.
{"formula": "BiSbO4", "space_group": "C2/c", "property": "formation and cohesive energy", "units": {"formation energy": "eV per atom", "cohesive energy": "eV per atom"}, "notes": ["The measured volume is a single paper's, mostly at room temperature, and other papers' can differ from it by 1 or 2%.", "These energies are for 0 K, without zero-point motion, and without spin–orbit coupling unless their method names it.", "The starting structure is a measured one from the Crystallography Open Database, with 12 atoms in the primitive cell.", "A method without structure_from relaxed the crystal itself. Its time sums all of its runs on this crystal, with any search of magnetic orders. A method with structure_from starts from that ground state, whose runs its time leaves out, and so does one with relaxed_again_from, which then relaxes the crystal by its own method. Runs on elements and free atoms, which many crystals share, are mostly left out too. Machines differ, so like runs' times can differ severalfold. K-points are counted before symmetry."], "calculated": {"the local density approximation": [{"method": "LDA", "program": "our DFT code", "notes": ["Its PAW files were made for PBE, and in tests two programs' LDA formation energies typically differed by 0.01 eV per atom, and by 0.02 in oxides."], "values": {"formation energy": -1.672}, "volume_above_measured_percent": -1.9, "vCPU_hours": 0.11, "longest_run": "Our DFT code, LDA single point with band energies (12 atoms, 60 k-points, bands at 135 k-points): 26 s on 4 vCPUs (Intel Xeon)"}], "GGAs": [{"method": "BLYP", "program": "our DFT code", "values": {"formation energy": -1.273}, "volume_above_measured_percent": 13.6, "vCPU_hours": 0.11, "longest_run": "Our DFT code, BLYP single point (12 atoms, 240 k-points): 24 s on 4 vCPUs (Intel Xeon)"}, {"method": "PBE", "program": "our DFT code", "values": {"formation energy": -1.322}, "volume_above_measured_percent": 7.8, "vCPU_hours": 0.094, "longest_run": "Our DFT code, PBE single point with band energies (12 atoms, 60 k-points, bands at 134 k-points): 27 s on 4 vCPUs (Intel Xeon)"}, {"method": "PBEsol", "program": "our DFT code", "values": {"formation energy": -1.426}, "volume_above_measured_percent": 1.6, "vCPU_hours": 0.1, "longest_run": "Our DFT code, PBEsol single point with band energies (12 atoms, 60 k-points, bands at 134 k-points): 24 s on 4 vCPUs (Intel Xeon)"}, {"method": "revPBE", "program": "our DFT code", "values": {"formation energy": -1.167}, "volume_above_measured_percent": 11.4, "vCPU_hours": 0.11, "longest_run": "Our DFT code, revPBE single point (12 atoms, 240 k-points): 24 s on 4 vCPUs (Intel Xeon)"}, {"method": "RPBE", "program": "our DFT code", "values": {"formation energy": -1.158}, "volume_above_measured_percent": 12.5, "vCPU_hours": 0.11, "longest_run": "Our DFT code, RPBE single point (12 atoms, 240 k-points): 23 s on 4 vCPUs (Intel Xeon)"}], "GGAs with dispersion forces": [{"method": "BEEF-vdW", "program": "VASP 6.6.1", "values": {"formation energy": -1.337}, "volume_above_measured_percent": 8.0}, {"method": "optB86b-vdW", "program": "VASP 6.6.1", "values": {"formation energy": -1.489}, "volume_above_measured_percent": 2.6}, {"method": "optB88-vdW", "program": "VASP 6.6.1", "values": {"formation energy": -1.519}, "volume_above_measured_percent": 4.1}, {"method": "PBE+D3", "program": "our DFT code", "values": {"formation energy": -1.418}, "volume_above_measured_percent": 2.9, "vCPU_hours": 0.083, "longest_run": "Our DFT code, PBE+D3 single point with band energies (12 atoms, 60 k-points, bands at 134 k-points): 27 s on 4 vCPUs (Intel Xeon)"}, {"method": "rev-vdW-DF2", "program": "VASP 6.6.1", "values": {"formation energy": -1.467}, "volume_above_measured_percent": 3.1}, {"method": "revPBE+D3", "program": "our DFT code", "values": {"formation energy": -1.356}, "volume_above_measured_percent": 2.0, "vCPU_hours": 0.1, "longest_run": "Our DFT code, revPBE+D3 single point with band energies (12 atoms, 60 k-points, bands at 134 k-points): 26 s on 4 vCPUs (Intel Xeon)"}, {"method": "rVV10", "program": "VASP 6.6.1", "values": {"formation energy": -1.485}, "volume_above_measured_percent": 6.3}, {"method": "vdW-DF-cx", "program": "VASP 6.6.1", "values": {"formation energy": -1.449}, "volume_above_measured_percent": 1.2}, {"method": "vdW-DF2", "program": "VASP 6.6.1", "values": {"formation energy": -1.45}, "volume_above_measured_percent": 13.1}, {"method": "vdW-DF3-opt2", "program": "VASP 6.6.1", "values": {"formation energy": -1.503}, "volume_above_measured_percent": 2.6}], "meta-GGAs": [{"method": "LAK", "program": "VASP 6.6.1", "values": {"formation energy": -1.519}, "volume_above_measured_percent": 5.7}, {"method": "MS2", "program": "VASP 6.6.1", "values": {"formation energy": -1.41}, "volume_above_measured_percent": 1.9}, {"method": "revTPSS", "program": "VASP 6.6.1", "notes": ["In our tests this functional took one or more elements, which it isn't run on, to energies that seem too low by over 0.1 eV per atom. A compound could do the same."], "values": {"formation energy": -1.423}, "volume_above_measured_percent": 1.7}, {"method": "r²SCAN", "program": "our DFT code", "values": {"formation energy": -1.516, "cohesive energy": 4.21}, "volume_above_measured_percent": 2.2, "vCPU_hours": 0.12, "longest_run": "Our DFT code, r²SCAN relaxation (12 atoms, 60 k-points, 6 steps): 23 s on 4 vCPUs (Intel Xeon)"}, {"method": "r²SCAN+D3", "program": "our DFT code", "values": {"formation energy": -1.567}, "volume_above_measured_percent": 0.5, "vCPU_hours": 0.13, "longest_run": "Our DFT code, r²SCAN+D3 relaxation (12 atoms, 60 k-points, 7 steps): 23 s on 4 vCPUs (Intel Xeon)"}, {"method": "r²SCAN+D4", "program": "our DFT code", "values": {"formation energy": -1.576}, "volume_above_measured_percent": 0.8, "vCPU_hours": 0.13, "longest_run": "Our DFT code, r²SCAN+D4 relaxation (12 atoms, 60 k-points, 7 steps): 22 s on 4 vCPUs (Intel Xeon)"}, {"method": "r²SCAN+rVV10", "program": "our DFT code", "values": {"formation energy": -1.593, "cohesive energy": 4.38}, "volume_above_measured_percent": 0.2, "vCPU_hours": 0.15, "longest_run": "Our DFT code, r²SCAN+rVV10 single point (12 atoms, 60 k-points, spin-polarised): 23 s on 4 vCPUs (Intel Xeon)"}, {"method": "SCAN", "program": "VASP 6.6.1", "values": {"formation energy": -1.397}, "volume_above_measured_percent": 1.3}, {"method": "r²SCAN+rVV10, corrected for spin–orbit coupling", "program": "our DFT code", "structure_from": "r²SCAN+rVV10", "spin_orbit_shift_from": {"formation energy": "r²SCAN+rVV10+SOC in our DFT code"}, "values": {"formation energy": -1.508}, "vCPU_hours": 0.049, "longest_run": "Our DFT code, r²SCAN+rVV10+SOC single point with band energies (12 atoms, 48 k-points, with a search for the band edges over many further k-points): 6 s on 16 vCPUs (AMD EPYC)"}, {"method": "r²SCAN, corrected for spin–orbit coupling", "program": "our DFT code", "structure_from": "r²SCAN", "spin_orbit_shift_from": {"formation energy": "r²SCAN+SOC in our DFT code"}, "values": {"formation energy": -1.429}, "vCPU_hours": 0.062, "longest_run": "Our DFT code, r²SCAN+SOC single point with band energies (12 atoms, 48 k-points, with a search for the band edges over many further k-points): 8 s on 16 vCPUs (Intel Xeon)"}], "hybrid functionals": [{"method": "HSE06", "program": "our DFT code", "values": {"formation energy": -1.338}, "volume_above_measured_percent": 3.0, "vCPU_hours": 0.35, "longest_run": "Our DFT code, HSE06 relaxation (12 atoms, 30 k-points, 7 steps): 28 s on 16 vCPUs (Intel Xeon)"}, {"method": "HSE06+D3", "program": "our DFT code", "values": {"formation energy": -1.432}, "volume_above_measured_percent": -1.7, "vCPU_hours": 0.37, "longest_run": "Our DFT code, HSE06+D3 relaxation (12 atoms, 30 k-points, 7 steps): 31 s on 16 vCPUs (AMD EPYC)"}, {"method": "HSEsol", "program": "our DFT code", "values": {"formation energy": -1.428}, "volume_above_measured_percent": -0.8, "vCPU_hours": 1.9, "longest_run": "Our DFT code, HSEsol relaxation (12 atoms, 30 k-points, 8 steps): 5.0 min on 16 vCPUs (AMD EPYC)"}, {"method": "PBE0", "program": "our DFT code", "values": {"formation energy": -1.356}, "volume_above_measured_percent": 2.8, "vCPU_hours": 0.3, "longest_run": "Our DFT code, r²SCAN relaxation (12 atoms, 60 k-points, 6 steps): 23 s on 4 vCPUs (Intel Xeon)"}, {"method": "r²SCAN0", "program": "our DFT code", "values": {"formation energy": -1.478}, "volume_above_measured_percent": 0.0, "vCPU_hours": 0.37, "longest_run": "Our DFT code, r²SCAN0 relaxation (12 atoms, 30 k-points, 7 steps): 31 s on 16 vCPUs (AMD EPYC)"}, {"method": "r²SCANh", "program": "our DFT code", "values": {"formation energy": -1.499}, "volume_above_measured_percent": 1.2, "vCPU_hours": 0.3, "longest_run": "Our DFT code, r²SCANh relaxation (12 atoms, 30 k-points, 6 steps): 25 s on 16 vCPUs (AMD EPYC)"}, {"method": "HSE06, corrected for spin–orbit coupling", "program": "our DFT code", "structure_from": "HSE06", "spin_orbit_shift_from": {"formation energy": "r²SCAN+SOC in our DFT code"}, "values": {"formation energy": -1.251}, "vCPU_hours": 0.41, "longest_run": "Our DFT code, HSE06+SOC single point with band energies (12 atoms, 30 k-points, bands at 3 k-points): 77 s on 16 vCPUs (AMD EPYC)"}]}, "without_a_value": [{"methods": ["B3LYP in our DFT code"], "why": "It ran, and gave no value of this that we count. Its report says: Elemental Sb couldn't be calculated in B3LYP, so there is no formation energy."}, {"methods": ["AM05 in VASP"], "why": "It ran, and gave no value of this that we count. Its report says: Elemental O couldn't be calculated in AM05, so there is no formation energy."}, {"methods": ["r²SCAN-L in VASP"], "why": "Our set-up doesn't run it."}, {"methods": ["OFR2 in VASP"], "why": "Our set-up doesn't run it."}]}